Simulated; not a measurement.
{"formula": "NaAg5Br8", "space_group": "I-4", "property": "orbital make-up of the electronic states", "method": {"name": "r²SCAN+rVV10, with Löwdin's projections of the states", "program": "our DFT code", "known_error": "In our tests on 61 crystals, our DFT code and VASP agreed within 0.05 eV on a centre and 1 point on a share nine times in ten, but another choice of orbitals often changes a share by 10 to 60% of itself, and typically moves a centre by 0.1 eV, or by 0.3 for an early metal's d and 0.7 for a metal's p."}, "notes": ["Our DFT code projects the states on free atoms' orbitals, made orthogonal by Löwdin's method, and our own script averages over energy, so counts and shares are approximate.", "A shell's centre is the mean energy of the middle 80% of its filled states, over all its element's atoms, and its marks are the means around their 10% and 90% points. Its count includes its share of the bonds, so a formally empty shell has one too.", "Energies are from the Fermi level, and states are counted down to −12 eV, or −17 for Br 4p. A shell may have gaps between its marks, so its centre is a mean and needn't be a level. Weight in a distant band can pull a mark far out, and the centre too.", "Densities of states are of both spins, and are converged to about 5%, except beside narrow peaks and in dips. Those at the Fermi level are averaged over about 0.1 eV, so beside a steep edge they take in its tail.", "The rest of the states lies in shells that aren't named, such as most elements' outer s, or in no orbital, as between the atoms. Most metals' empty p shells aren't projected on, so their neighbours' counts and shares take in part of that weight.", "These states are calculated without spin–orbit coupling, which would split Br 4p."], "caution": "The crystal's structure or ground state is in some doubt; see the notes after the results.", "values": {"filled_shells": {"Ag 4d": {"electrons_per_atom": 9.8, "centre_eV": -2.87, "lower_mark_eV": -4.2, "upper_mark_eV": -1.2}, "Br 4p": {"electrons_per_atom": 5.5, "centre_eV": -2.48, "lower_mark_eV": -4.4, "upper_mark_eV": -0.6}}, "states_at_the_fermi_level_per_eV_per_atom": 0.7, "mean_states_per_eV_per_atom_in_ranges_from_the_fermi_level": {"−1.5 to 0 eV": 1.0, "−0.3 to 0 eV": 1.0, "0 to 0.3 eV": 0.48, "0 to 1.5 eV": 0.095}, "shares_at_the_fermi_level_percent": {"Br 4p": 65, "Ag 4d": 33, "the rest": 2}, "states_at_the_fermi_level_per_eV_per_atom_of_its_element": {"Ag 4d": 0.65, "Br 4p": 0.8}}, "structure": {"cell": {"a": 9.18, "c": 8.271}, "sites": [["Na", "2a", 0, 0, 0], ["Ag", "2c", 0, 0.5, 0.25], ["Ag", "8g", 0.2535, 0.213, 0.3754], ["Br", "8g", 0.0379, 0.7817, 0.3494], ["Br", "8g", 0.0452, 0.712, 0.9001]], "relaxed_in": "r²SCAN+rVV10", "starting_structure": "a calculated one from the Alexandria database"}, "ground_state": {"method": "r²SCAN+rVV10", "program": "our DFT code", "energy_above_hull_meV_per_atom": 30, "magnetic_order": "none"}, "notes_on_the_results": {"notes": ["Within 1.5 eV of the Fermi level the density of states, per eV and atom and averaged over about 0.1 eV, is highest (1.60) at −1.40 eV. Within 1.5 eV of the Fermi level it is lowest (0.000) at +1.35 eV.", "The remaining notes are on the crystal's structure and ground state.", "The crystal's relaxation moved far from the starting structure.", "The ground state's Fermi level lies about 0.2 eV below a gap of about 2.2 eV, with 2 holes between them for every 14 atoms.", "By the formula's charges, there are holes on its Ag or its anions, which r²SCAN+rVV10 may spread too far. So the real crystal may have moments or a gap, as most other salts with such holes do in our calculations."]}, "run_times": {"this_property": ["Our DFT code, r²SCAN+rVV10 single point with density of states (14 atoms, 6×6×6 k-mesh, 11×11×11 k-mesh for the density of states): 93 s on 16 vCPUs (Intel Xeon)."]}}